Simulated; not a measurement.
{"formula": "CuAuGa2S4", "space_group": "I-4", "property": "electronic permittivity and Born charges", "method": {"name": "HSE06 perturbation theory, with the ions held, on the structure from r²SCAN", "program": "dft", "known_error": "In our tests of HSE06 on 19 crystals without moments, the electronic permittivity was typically 2% from the measured one, and at worst 35% too low."}, "notes": ["The indices and the reflectance, at normal incidence, hold well below the gap and above the vibrations, and the polarisability is by Clausius and Mossotti's relation. A single permittivity is a mean over directions, and the single index and the reflectance follow from the mean electronic permittivity. The principal indices are listed lowest first, and the birefringence is their spread.", "Tensors have x along a and y in the plane of a and b, and a Born tensor is that of the atom at its site's listed position, with a row for each direction of the field. An element's sites are numbered in the structure's order.", "The structure's stability wasn't tested in HSE06.", "The values leave out spin–orbit coupling.", "The remaining notes are on the crystal's structure and ground state.", "r²SCAN puts Cu's and Ag's filled d levels too high, so such a compound's gap is typically 0.6 to 1.1 eV too narrow, and can close."], "caution": "Some of these results are doubtful; see the notes after them.", "values": {"electronic_permittivity": 6.89, "refractive_index": 2.63, "principal_refractive_indices": [2.602, 2.637, 2.637], "birefringence": 0.034, "reflectance_below_the_gap": 0.201, "electronic_polarisability_Å3_per_formula_unit": 25.1, "electronic_permittivity_tensor": [[6.95, 0, 0], [0, 6.95, 0], [0, 0, 6.77]], "born_charges_e": [{"site": "Cu", "mean": 0.86, "tensor": [[0.88, 0.13, 0], [-0.13, 0.88, 0], [0, 0, 0.81]]}, {"site": "Au", "mean": 1.13, "tensor": [[1.18, -0.1, 0], [0.1, 1.18, 0], [0, 0, 1.05]]}, {"site": "Ga1", "mean": 2.84, "tensor": [[2.78, -0.02, 0], [0.02, 2.78, 0], [0, 0, 2.96]]}, {"site": "Ga2", "mean": 2.82, "tensor": [[2.77, -0.22, 0], [0.22, 2.77, 0], [0, 0, 2.92]]}, {"site": "S", "mean": -1.91, "tensor": [[-2.09, 0.16, -0.73], [0.06, -1.72, -0.04], [-0.66, -0.13, -1.94]]}]}, "structure": {"cell": {"a": 5.471, "c": 10.604}, "sites": [["Cu", "2a", 0, 0, 0], ["Au", "2c", 0, 0.5, 0.25], ["Ga", "2b", 0, 0, 0.5], ["Ga", "2d", 0, 0.5, 0.75], ["S", "8g", 0.2348, 0.2662, 0.882]], "relaxed_in": "r²SCAN", "starting_structure": "a calculated one from the Open Quantum Materials Database"}, "ground_state": {"method": "r²SCAN", "program": "dft", "energy_above_hull_meV_per_atom": 60, "magnetic_order": "none"}, "notes_on_the_results": {"notes": ["Those differ slightly, which adds to the error of any difference between the runs, and can by itself fail a check.", "The field's first k-mesh was too coarse, so HSE06's response is from a finer one.", "Where the gap without exact exchange is narrow or closed, as it is here, HSE06's electronic permittivity can be far off."]}, "run_times": {"this_property": ["HSE06 single point (8 atoms, 4×4×4 k-mesh): 23 s on 16 vCPUs (Intel Xeon).", "HSE06 DFPT permittivity and Born charges with their ground state (8 atoms, 4×4×4 k-mesh): 6.5 min on 16 vCPUs (Intel Xeon).", "r²SCAN DFPT permittivity and Born charges with their ground state (8 atoms, 4×4×4 k-mesh): 2.1 min on 4 vCPUs (Intel Xeon).", "r²SCAN DFPT permittivity and Born charges with their ground state (8 atoms, 128 k-points, 10×10×10 k-mesh for the density and further k-points of its own for the field's response): 1.8 min on 16 vCPUs (Intel Xeon).", "HSE06 DFPT permittivity and Born charges with their ground state (8 atoms, 245 k-points, further k-points of its own for the field's response): 2.2 min on 32 vCPUs (Intel Xeon).", "Together these used 3.6 vCPU-hours."]}}